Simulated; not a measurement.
{"formula": "CaAl2As2O7", "space_group": "R32", "property": "band gap's change with temperature", "method": {"name": "the non-adiabatic theory of Allen, Heine and Cardona, with r²SCAN's electrons and harmonic phonons from displaced atoms in a supercell", "program": "VASP 6.6.1, with our DFT code for the Born charges and the electronic permittivity; UPET 0.3.1 for the learned potentials; phonopy 4.13.0 to test the phonons; and our own scripts for the force constants, the longest polar waves and Fröhlich's estimate", "known_error": "In our tests on tetrahedral group IV, III–V and II–VI semiconductors, 12 slopes near 300 K were typically 12% off measurement, mostly too gentle, and 15 zero-point shifts 40% off (most against the values in Miglio et al., arXiv:2011.12765), mostly too large in size, but other crystals may err far more: in LiH the method missed nearly all of the gap's measured fall from 0 to 300 K."}, "notes": ["Each shift, and each change of the cell, is from the static crystal, whose atoms are at rest. A band edge's shift is positive upward in energy. The edges' wave vectors are the ground state's, and a real or warm crystal may order its valleys otherwise. Excitons, spin–orbit coupling and the phonons' anharmonicity are left out.", "The phonons were calculated in one supercell, of 96 atoms and with one wave vector for its electrons, and interpolated to a mesh of 14×14×14, with a correction for longer polar waves.", "A broadening of the levels by 20 meV leaves the polar phonons' part of the slope unsure by about 20%, and usually too steep.", "The interpolation has the atoms' dipoles but not their quadrupoles, which overstates the piezoelectric coupling to sound, and can steepen the gap's fall by a few hundredths of a meV/K.", "Fröhlich's binding, αħω, is what the field of the polar phonons alone would give a carrier at its band edge, and is only for comparison. Its mass is the square of the mean of √m over directions and over the edge's bands, a polar phonon's energy from the edge.", "A band edge's k is in the reciprocal vectors of the cell that is given.", "The remaining notes are on the crystal's structure and ground state.", "The gap in r²SCAN is typically 20 to 30% too narrow, by our tests."], "caution": "Some of these results are doubtful; see the notes after them.", "structure": {"cell": {"a": 5.112, "c": 22.973}, "sites": [["Ca", "3a", 0, 0, 0], ["Al", "6c", 0, 0, 0.4262], ["As", "6c", 0, 0, 0.2293], ["O", "3b", 0, 0, 0.5], ["O", "18f", 0.0134, 0.3859, 0.9352]], "relaxed_in": "r²SCAN", "starting_structure": "a calculated one from the Open Quantum Materials Database"}, "values": {"slope_at_300_K_meV_per_K": null, "zero_point_shift_meV": null, "shift_at_300_K_meV": null, "change_from_0_to_300_K_meV": null, "band_gap_at_300_K_in_r²SCAN_eV": null, "by_vibrations_at_a_fixed_lattice": {"slope_at_300_K_meV_per_K": -1.08, "zero_point_shift_meV": -810, "shift_at_300_K_meV": -1010}, "valence_edge_at_a_fixed_lattice": {"at": "Γ", "slope_at_300_K_meV_per_K": 0.61, "zero_point_shift_meV": 452, "shift_at_300_K_meV": 578}, "conduction_edge_at_a_fixed_lattice": {"at": "a point near k = (0.34, 0.34, 0)", "slope_at_300_K_meV_per_K": -0.46, "zero_point_shift_meV": -357, "shift_at_300_K_meV": -432}, "frohlich_coupling": {"hole": 8.6, "electron": 3.8}, "frohlich_binding_meV": {"hole": 535, "electron": 235}, "frohlich_mass_m_e": {"hole": 8.8, "electron": 1.8}, "mean_electronic_permittivity": 3.0, "mean_static_permittivity": 6.9, "mean_polar_phonon_meV": 62, "mean_phonon_meV": 51, "rms_displacement_along_one_axis_pm": {"O": {"0 K": 6.1, "300 K": 11.0}, "Al": {"0 K": 4.6, "300 K": 8.9}, "Ca": {"0 K": 5.1, "300 K": 9.8}, "As": {"0 K": 4.0, "300 K": 9.1}}}, "ground_state": {"method": "r²SCAN", "program": "our DFT code", "energy_above_hull_meV_per_atom": 18, "band_gap_eV": 4.69, "magnetic_order": "none"}, "notes_on_the_results": {"notes": ["The thermal expansion is left out, since in the learned potential PET-OMAD, which relaxes the structure in place of DFT, some modes change so steeply with strain that the approximation fails by 300 K, as it does near a soft mode or in a very anharmonic crystal.", "Taken at face value it gives a mean linear coefficient of 34.0 × 10⁻⁶/K.", "Without the expansion there are no totals, and the values at a fixed lattice aren't those of a real crystal.", "Halving that mesh moves the shifts at 0 and 300 K by 28 and 26 meV, and the slope by 0.01 meV/K.", "Another valley lies close to the valence edge, and may shift differently.", "A hole couples so strongly that it may well trap itself, which this theory leaves out.", "The conduction edge's shift was taken 0.12 Å⁻¹ from it, at the nearest point that the sums' meshes hold, which makes it less sure.", "In VASP's runs for the vibrations, the gap between the wave vectors of the ground state's edges is 4.67 eV before any shift."]}, "run_times": {"this_property": ["Our DFT code, r²SCAN single point (12 atoms, 49 k-points): 7 s on 4 vCPUs (Intel Xeon).", "Our DFT code, r²SCAN DFPT permittivity and Born charges with their ground state (12 atoms, 49 k-points, further k-points of its own for the field's response): 19 s on 4 vCPUs (AMD EPYC).", "The learned potential PET-OMAD, relaxation, and quasi-harmonic phonons in supercells (12-atom unit cell): 96 s on 4 vCPUs (AMD EPYC).", "Our DFT code, r²SCAN single point with band energies, 3 runs (12 atoms, 49 k-points, bands at 16 k-points): 11 s each on 4 vCPUs (AMD EPYC), summing to 33 s."]}}